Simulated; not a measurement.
{"formula": "TiTaMn2", "space_group": "Fm-3m", "property": "Bader charges", "method": {"name": "r²SCAN, with Bader's analysis of the density", "program": "our DFT code", "known_error": "In our tests on over 100 crystals, our DFT code's and VASP's mean charges of an element differed by 0.01 e in the median, and by about 0.3 e at most, in perchlorates, where our DFT code's match a calculation with all the electrons."}, "notes": ["A Bader charge is not an oxidation state: in a salt it's usually smaller, and in an alloy it also counts how the atoms share the space.", "Our own script averages the atoms' charges, and gives any maximum of the density on a bond between two like atoms of a non-metal or metalloid to those atoms.", "Electrons between the atoms, as in an electride, count as an atom's unless the density has a maximum there.", "The values leave out spin–orbit coupling.", "The remaining notes are on the crystal's structure and ground state.", "r²SCAN can give a metal moments that are too large, or that the real one lacks, and can choose the wrong order."], "structure": {"cell": {"a": 6.019}, "sites": [["Ti", "4a", 0, 0, 0], ["Ta", "4b", 0.5, 0.5, 0.5], ["Mn", "8c", 0.25, 0.25, 0.25]], "relaxed_in": "r²SCAN", "starting_structure": "a calculated one from the Open Quantum Materials Database"}, "values": {"mean_charges_e": {"Ti": 1.27, "Ta": 0.47, "Mn": -0.87}, "mean_basin_volumes_Å3": {"Ti": 9.5, "Ta": 15.6, "Mn": 14.7}}, "ground_state": {"method": "r²SCAN", "program": "our DFT code", "energy_above_hull_meV_per_atom": 4, "magnetic_order": "ferrimagnetic"}, "run_times": {"this_property": ["Our DFT code, r²SCAN single point with Bader charges (4 atoms, 16×16×16 k-mesh, spin-polarised): 47 s on 4 vCPUs (AMD EPYC)."]}}